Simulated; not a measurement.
{"formula": "CaGa2Al", "space_group": "Pnma", "property": "Bader charges", "method": {"name": "r²SCAN, with Bader's analysis of the density", "program": "our DFT code", "known_error": "In our tests on over 100 crystals, our DFT code's and VASP's mean charges of an element differed by 0.01 e in the median, and by about 0.3 e at most, in perchlorates, where our DFT code's match a calculation with all the electrons."}, "notes": ["A Bader charge is not an oxidation state: in a salt it's usually smaller, and in an alloy it also counts how the atoms share the space.", "Our own script averages the atoms' charges, and gives any maximum of the density on a bond between two like atoms of a non-metal or metalloid to those atoms.", "Electrons between the atoms, as in an electride, count as an atom's unless the density has a maximum there."], "values": {"mean_charges_e": {"Ca": 1.39, "Ga": -1.25, "Al": 1.12}, "mean_basin_volumes_Å3": {"Ca": 14.9, "Ga": 28.0, "Al": 13.5}}, "structure": {"cell": {"a": 7.34, "b": 4.098, "c": 11.215}, "sites": [["Ca", "4c", 0.1315, 0.25, 0.1391], ["Ga", "4c", 0.0377, 0.25, 0.6602], ["Ga", "4c", 0.1886, 0.25, 0.8576], ["Al", "4c", 0.1414, 0.25, 0.4413]], "relaxed_in": "r²SCAN", "starting_structure": "a calculated one from the Alexandria database"}, "ground_state": {"method": "r²SCAN", "program": "our DFT code", "energy_above_hull_meV_per_atom": 16, "magnetic_order": "none"}, "run_times": {"this_property": ["Our DFT code, r²SCAN single point with Bader charges (16 atoms, 270 k-points): 18 s on 16 vCPUs (AMD EPYC)."]}}